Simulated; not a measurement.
{"formula": "TaPtSi", "space_group": "P-62m", "property": "electric field gradients and quadrupole couplings", "method": {"name": "r²SCAN", "program": "dft", "known_error": "These runs use's own PAW data, which differ from the ground state's."}, "notes": ["The gradients are for atoms at rest. Vzz is the tensor's principal value of largest size. A coupling is the size of eQVzz/h, for the isotope's tabulated quadrupole moment Q (Stone, IAEA, INDC(NDS)-0833, 2021). A site's number counts its element's sites in the structure's order.", "Spin–orbit coupling is left out, which can move the gradients at and beside Ta and Pt. In our tests it moved some heavy elements' by next to nothing, and Bi's in Bi₂Se₃ by over half.", "We haven't compared a gradient at Pt with measurement, so the known error doesn't cover it."], "caution": "The crystal's structure or ground state is in some doubt; see the notes after the results.", "structure": {"cell": {"a": 6.384, "c": 3.859}, "sites": [["Ta", "3f", 0.4073, 0, 0], ["Pt", "3g", 0.7349, 0, 0.5], ["Si", "1a", 0, 0, 0], ["Si", "2d", "1/3", "2/3", 0.5]], "relaxed_in": "r²SCAN", "starting_structure": "a calculated one from the Open Quantum Materials Database"}, "values": {"sites": {"Ta": {"Vzz_1e21_V_per_m2": -14.8, "asymmetry": 0.26, "isotope": "181Ta", "quadrupole_coupling_size_MHz": 1134, "highest_NQR_line_MHz": 241}, "Pt": {"Vzz_1e21_V_per_m2": 11.4, "asymmetry": 0.42, "Vzz_axis": "at right angles to c"}, "Si1": {"Vzz_1e21_V_per_m2": 2.44, "asymmetry": 0.0}, "Si2": {"Vzz_1e21_V_per_m2": 0.0}}}, "ground_state": {"method": "r²SCAN", "program": "dft", "energy_above_hull_meV_per_atom": 50, "magnetic_order": "none"}, "notes_on_the_results": {"notes": ["By Löwdin's projections in the DFT code, Pt's d orbitals hold 8.89 electrons, and dxy + dx²−y² − (dxz + dyz)/2 − dz² is +0.01, with z along the axis of Vzz. These counts move charge from anions to cations, so they compare only between sites with like neighbours, and to about 0.03 electron. A positive imbalance makes Vzz more positive, but uneven p orbitals, which aren't counted, often outweigh it.", "At Si2, Vzz is under 0.005 in size, and is counted as zero.", "The gradient at Pt is what is left of large parts that cancel.", "At Ta and Si1, a coarser mesh of k-points may change the gradient by up to a quarter, or by 0.04 × 10²¹ V/m² where it is small.", "The remaining notes are on the crystal's structure and ground state.", "The crystal lies 50 meV per atom above another structure of this formula, one from the Materials Project in space group Pnma."]}, "run_times": {"this_property": ["r²SCAN single point with electric field gradients (9 atoms, 3,549 k-points): 4.1 min on 4 vCPUs (Intel Xeon).", "r²SCAN single point with electric field gradients on a coarser k-mesh as a check (9 atoms, 1,700 k-points): 3.0 min on 4 vCPUs (Intel Xeon).", "r²SCAN single point (9 atoms, 832 k-points): 43 s on 4 vCPUs (Intel Xeon).", "Together these used 31 vCPU-minutes."]}}